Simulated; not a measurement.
{"formula": "AgAlCr4Te8", "space_group": "F-43m", "property": "electronic permittivity and Born charges", "method": {"name": "HSE06 perturbation theory, with the ions held, on the structure from r²SCAN+rVV10, in its magnetic order", "program": "dft", "known_error": "In our tests of HSE06 on 15 magnetic insulators, beside four in which it gave no value or didn't finish, the electronic permittivity was typically 6% from the measured one, and no crystal's mean error was much over 10%, except in two compounds of Eu, whose values were 20 and 51% too high."}, "notes": ["The structure's stability wasn't tested in HSE06.", "The remaining notes are on the crystal's structure and ground state.", "r²SCAN+rVV10 can choose the wrong magnetic order, or give one to a crystal that really has none."], "caution": "Some of these results are doubtful; see the notes after them.", "structure": {"cell": {"a": 11.445}, "sites": [["Ag", "4a", 0, 0, 0], ["Al", "4c", 0.25, 0.25, 0.25], ["Cr", "16e", 0.6279, 0.6279, 0.6279], ["Te", "16e", 0.3837, 0.3837, 0.3837], ["Te", "16e", 0.8629, 0.8629, 0.8629]], "relaxed_in": "r²SCAN+rVV10", "starting_structure": "a calculated one, made by putting other elements into a structure from the Materials Project or the Crystallography Open Database and relaxing it with the learned potential PET-OMat"}, "values": {"electronic_permittivity": null, "refractive_index": null, "principal_refractive_indices": null, "birefringence": null, "reflectance_below_the_gap": null, "electronic_polarisability_Å3_per_formula_unit": null, "electronic_permittivity_tensor": null, "born_charges_e": null}, "ground_state": {"method": "r²SCAN+rVV10", "program": "dft", "energy_above_hull_meV_per_atom": 0, "magnetic_order": "ferromagnetic", "kind_of_order_is_decided_in_this_method": false}, "notes_on_the_results": {"notes": ["The numbers that follow are only as calculated, and are too unsure to count as results. The response to a field didn't converge with the k-points of our usual mesh, and a run on a finer one gave no result. The DFT code puts the error of ε∞ at 0.62.", "Electronic permittivity ε∞, with the ions held: 11.86. Well below the gap and above the vibrations, the mean gives a refractive index of 3.444.", "Born charges in e, as means over directions: Ag +0.84, Al +2.60, Cr +1.34 (principal values +0.84, +0.84 and +2.34), Te1 −1.70 (principal values −2.24, −1.42 and −1.42), Te2 −0.51.", "Where the gap without exact exchange is narrow or closed, as it is here, HSE06's electronic permittivity can be far off.", "Spin–orbit coupling closes the gap in r²SCAN+rVV10, so these values, which leave it out, may be far off.", "The remaining notes are on the crystal's structure and ground state.", "The magnetic order is undecided, since the lowest states are too close to rank with confidence.", "The gap depends on the order: in r²SCAN+rVV10 and on the same k-points, another state, with opposed spins and no net moment, has a gap that is 0.45 eV wider.", "Calculated moments can open a gap as narrow as this crystal's in one that is really a metal, as r²SCAN's do in TaSe₂, though a real gap may also be wider."]}, "run_times": {"this_property": ["HSE06 single point (14 atoms, 3×3×3 k-mesh, spin-polarised): 59 s on 16 vCPUs (AMD EPYC).", "HSE06 DFPT permittivity and Born charges with their ground state (14 atoms, 3×3×3 k-mesh, 6×6×6 k-mesh for the field's response in a reduced basis, 2×2×2 k-mesh for the exact exchange in that response, spin-polarised): 30 min on 32 vCPUs (Intel Xeon).", "HSE06 DFPT permittivity and Born charges with their ground state, unfinished (14 atoms, 5×5×5 k-mesh, spin-polarised): 10 h on 32 vCPUs (AMD EPYC).", "Together these used 336 vCPU-hours."]}}